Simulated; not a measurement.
{"formula": "YAg4", "space_group": "I4/m", "property": "plasma frequency and Fermi velocity", "method": {"name": "r²SCAN", "program": "The DFT code and BoltzTraP2 26.3.1", "known_error": "In our tests on 28 metals, its plasma frequencies missed the measured ones by 13% in the median and were mostly too high, most of all in the magnets Fe and FeSn, at 1.7 and 2.6 times the measured."}, "notes": ["BoltzTraP2 interpolated the bands from 352 irreducible k-points. The sums over the Fermi surface are at 300 K, without spin–orbit coupling. The plasma frequency is Drude's, unscreened. All electrons are taken to have one mean free path λ, which isn't calculated. Correlations that make electrons heavier are left out."], "structure": {"cell": {"a": 6.712, "c": 4.28}, "sites": [["Y", "2a", 0, 0, 0], ["Ag", "8h", 0.1952, 0.4093, 0]], "relaxed_in": "r²SCAN", "starting_structure": "a calculated one from the Open Quantum Materials Database"}, "values": {"plasma_frequency_eV": 4.43, "rms_fermi_velocity_1e5_m_per_s": 6.24, "resistivity_times_mean_free_path_1e-16_ohm_m2": 17.4, "lowest_plasma_frequency_eV": 4.35, "highest_plasma_frequency_eV": 4.58, "resistivity_times_mean_free_path_along_best_axis_1e-16_ohm_m2": 15.7, "resistivity_times_mean_free_path_along_worst_axis_1e-16_ohm_m2": 18.5}, "ground_state": {"method": "r²SCAN", "program": "dft", "energy_above_hull_meV_per_atom": 15, "magnetic_order": "none"}, "notes_on_the_results": {"notes": ["The plasma frequency is 4.35 eV in the ab plane and 4.58 along c, with a root mean square of 4.43. On their own k-mesh, these sums have 0.37 states per eV and atom at the Fermi level.", "The resistivity times λ is 18.5 × 10⁻¹⁶ Ω m² in the ab plane and 15.7 along c, with a harmonic mean of 17.4."]}, "run_times": {"this_property": ["r²SCAN single point with band energies, 3 runs (5 atoms, 500 k-points): from 12 s (bands at 112 k-points) to 21 s (bands at 352 k-points) on 4 vCPUs (AMD EPYC), summing to 51 s.", "BoltzTraP2, band interpolation and Boltzmann transport, 2 runs (5 atoms, 4 bands): 9 s (112 irreducible k-points) and 9 s (352 irreducible k-points) on 4 vCPUs (AMD EPYC).", "Together these used 4.6 vCPU-minutes."]}}